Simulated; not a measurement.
{"formula": "YAcNpO6", "space_group": "P-31c", "property": "magnetic ground state among collinear orders", "method": {"name": "r²SCAN", "program": "dft", "known_error": "On compounds of Ce, Yb and the actinides in our tests, it told rightly whether a magnet has a net moment or is an antiferromagnet in 29 of 41, and gave moments to 30 of 43 that have no magnetic order."}, "notes": ["The moments are spins alone, and a site's is that within a sphere whose radius is about 0.4 of its atom's shortest bond.", "The values with spin–orbit coupling rest on a further run, with no atom moved and the spins started along c. All the others leave it out. A small change in an actinide's spin doesn't show that the coupling matters little.", "A partly filled 5f shell has several states in r²SCAN, and a calculation can end in one that is up to 0.1 eV per atom above the lowest, with another gap and another ranking of the magnetic orders.", "The moments on neptunium are the spins alone, without the orbital moment, which opposes the spin and is usually as large or larger. The real moments on neptunium, and their order, may be quite different, or they may vanish.", "r²SCAN puts the filled 5f levels of neptunium too high and the empty ones too low, so the real gap may be much wider than r²SCAN's, as it was by 1.5 to 2 eV in our tests of three dioxides.", "With spin–orbit coupling a gap in r²SCAN is usually too narrow, so it needn't be nearer the real one than the gap without."], "caution": "Some of these results are doubtful; see the notes after them.", "structure": {"cell": {"a": 5.805, "c": 10.248}, "sites": [["Y", "2c", "1/3", "2/3", 0.25], ["Ac", "2b", 0, 0, 0], ["Np", "2d", "2/3", "1/3", 0.25], ["O", "12i", 0.0249, 0.3742, 0.6417]], "relaxed_in": "r²SCAN", "starting_structure": "a calculated one from the Alexandria database"}, "values": {"magnetic_order": "ferromagnetic", "kind_of_order_is_decided_in_this_method": false, "net_moment_μB_per_formula_unit": 1.0, "magnetisation_T": 0.078, "site_moments_μB": {"Np": 1.02, "O": -0.04}, "with_spin_orbit": {"sizes_of_spin_moments_μB": {"Np": 0.94}, "net_spin_moment_μB_per_formula_unit": 0.94}, "without_it_on_the_same_k_points": {"sizes_of_spin_moments_μB": {"Np": 1.02}, "net_spin_moment_μB_per_formula_unit": 1.0}, "list_of_orders": [{"order": "parallel spins", "energy_meV_per_magnetic_atom": 0}, {"order": "spins opposed in none of the Np–Np pairs at 5.80 Å and half at 6.12 Å", "energy_meV_per_magnetic_atom": 0.0}, {"order": "spins opposed in none of the Np–Np pairs at 5.80 Å and all at 6.12 Å", "energy_meV_per_magnetic_atom": 0.0}, {"order": "spins opposed in 2/3 of the Np–Np pairs at 5.80 Å and 1/3 at 6.12 Å", "energy_meV_per_magnetic_atom": 0.1}]}, "ground_state": {"method": "r²SCAN", "program": "dft", "energy_above_hull_meV_per_atom": 0}, "notes_on_the_results": {"notes": ["By their coarse meshes of k-points, the list's energies can be several meV off.", "The lowest orders that were compared lie within 1 meV per magnetic atom of each other, so in this method the crystal would order only below about 10 K, if at all, unless other pairs of spins couple more strongly.", "The magnetic order is undecided, since the lowest states are too close to rank with confidence. One of them has opposed spins and no net moment, and the values are for another.", "This is the lowest state found from seven collinear starts. The list's distances and energies, per Np, are from rougher runs with fewer k-points, on the structure relaxed from parallel spins. The list leaves out further states, from +0.2 up."]}}